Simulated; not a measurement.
{"formula": "Rb2MoO4", "space_group": "C2/m", "property": "spin–orbit splittings at the band edges", "method": {"name": "r²SCAN with spin–orbit coupling", "program": "dft", "known_error": "In our tests on 11 semiconductors with no atom heavier than tellurium, r²SCAN's split-off energies were typically 5% under the measured ones (in Carrier and Wei, arXiv:cond-mat/0403409), while its gaps are usually too narrow, and its spin splittings have had only one test against measurement (Sakano et al., arXiv:1205.3005)."}, "notes": ["The bands, and so the gap, were made self-consistent with spin–orbit coupling, with no atom moved.", "The crystal has an inversion, which with time reversal keeps every level twofold, so no band's spins are split.", "Coordinates of k are in the reciprocal axes of the conventional cell.", "The remaining notes are on the crystal's structure and ground state.", "In a wide-gap oxide of Ti, V, Nb, Ta, Mo or W, the gap in r²SCAN is typically 0 to 15% below the measured edge of absorption, by our tests."], "values": {"r²SCAN_gap_without_the_coupling_eV": 4.89, "r²SCAN_gap_with_the_coupling_eV": 4.89, "valence_top_at": "zone-boundary point k = (1, 0, −0.5)", "conduction_bottom_at": "zone-boundary point k = (0, 0, 0.5)", "valence_spin_splitting_meV": 0, "valence_spin_splitting_coefficient_α_eV_Å": 0, "conduction_spin_splitting_meV": 0, "conduction_spin_splitting_coefficient_α_eV_Å": 0}, "structure": {"cell": {"a": 12.849, "b": 6.233, "c": 7.853, "beta": 115.66}, "sites": [["Rb", "4i", 0.012, 0, 0.2381], ["Rb", "4i", 0.3441, 0, 0.2547], ["Mo", "4i", 0.3258, 0, 0.7783], ["O", "4i", 0.1754, 0, 0.6282], ["O", "4i", 0.4093, 0, 0.6483], ["O", "8j", 0.1421, 0.2682, 0.078]], "relaxed_in": "r²SCAN", "starting_structure": "a measured one from the Crystallography Open Database"}, "ground_state": {"method": "r²SCAN", "program": "dft", "energy_above_hull_meV_per_atom": 0, "magnetic_order": "none"}, "notes_on_the_results": {"notes": ["Without the coupling, neither edge is a threefold level that lies clear of the other bands, so no split-off energy is given."]}, "run_times": {"this_property": ["r²SCAN+SOC single point with band energies (14 atoms, 36 k-points, with a search for the band edges over many further k-points): 10 s on 16 vCPUs (AMD EPYC)."]}}